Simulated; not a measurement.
{"formula": "La5Mo2O12", "space_group": "P1", "property": "surface energy and band edges", "of": {"face": "(1 -1 1)", "terminations": ["La, with 3 O at 0.18 Å, Mo at 0.41 Å, LaO3 at 0.91 Å and La at 1.74 Å beneath it as cut", "La, with 3 O at 0.16 Å, Mo at 0.45 Å, LaO3 at 0.91 Å and La at 1.66 Å beneath it as cut"]}, "method": {"name": "r²SCAN+U (U = 2.7 eV on Mo) on a slab", "program": "dft"}, "notes": ["Those differ slightly, which adds to the error of any difference between the runs, and can by itself fail a check.", "The cut breaks 9.6 La–O (2.43 to 2.50 Å) and 3.2 Mo–O (1.97 to 2.00 Å) bonds per nm², for the two new faces together.", "The slab's two sides differ, so its energy and stress are their means, and any pair of numbers is in the order of the terminations.", "With a U, the d or f electrons at a face may have several states, and no other was sought.", "The slab is bare and stoichiometric. A learned potential (PET-OMat) chose its cut.", "The remaining notes are on the crystal's structure and ground state.", "The gap in r²SCAN+U may be too narrow, but a U on Mo or W can also open a gap in a crystal that is really a metal.", "r²SCAN+U can choose the wrong magnetic order, or give one to a crystal that really has none.", "With a U, an order of the d orbitals can distort a crystal far more than it really does."], "caution": "Some of these results are doubtful; see the notes after them.", "values": {"mean_surface_energy_J_per_m2": null, "ionisation_energy_eV": null, "electron_affinity_eV": null}, "structure": {"cell": {"a": 6.127, "b": 7.141, "c": 7.823, "alpha": 105.71, "beta": 90.06, "gamma": 115.33}, "sites": [["La", "1a", 0, 0, 0], ["La", "1a", 0.0043, 0.9998, 0.5273], ["La", "1a", 0.3819, 0.7656, 0.7167], ["La", "1a", 0.388, 0.7633, 0.1893], ["La", "1a", 0.6922, 0.3826, 0.8552], ["Mo", "1a", 0.4666, 0.3814, 0.359], ["Mo", "1a", 0.9382, 0.3821, 0.3531], ["O", "1a", 0.1005, 0.6964, 0.9384], ["O", "1a", 0.1214, 0.7045, 0.4385], ["O", "1a", 0.2001, 0.3802, 0.525], ["O", "1a", 0.2096, 0.3842, 0.1835], ["O", "1a", 0.2857, 0.0764, 0.2803], ["O", "1a", 0.2895, 0.0734, 0.7811], ["O", "1a", 0.5914, 0.6868, 0.4321], ["O", "1a", 0.5987, 0.6924, 0.9354], ["O", "1a", 0.6912, 0.3846, 0.541], ["O", "1a", 0.6982, 0.3781, 0.1764], ["O", "1a", 0.7858, 0.0676, 0.7757], ["O", "1a", 0.7995, 0.0592, 0.2827]], "relaxed_in": "r²SCAN+U (U = 2.7 eV on Mo)", "starting_structure": "a calculated one from the Alexandria database", "slab": {"atoms": 190, "thickness_A": 23.6, "surface_cell": {"a": 9.05, "b": 14.3, "gamma": 74.7}}}, "ground_state": {"method": "r²SCAN+U", "program": "dft", "energy_above_hull_meV_per_atom": 0, "magnetic_order": "antiferromagnetic"}, "notes_on_the_results": {"notes": ["As cut, the slab has an electric field inside, from a polar cut or from charge that passes between its sides, and it wasn't relaxed. Another termination of this face needn't have one. Such a field tilts a slab's levels, and makes its energy depend on its thickness. So its figures are unreliable, and none is given as a value.", "The remaining notes are on the crystal's structure and ground state.", "The crystal's structure is within 0.1 Å of space group C2.", "The crystal's relaxation began in space group C2/m with 19 atoms in the primitive cell, and didn't keep that symmetry.", "A U works against bonds between atoms of Mo or W, and favours moments in their place. In this crystal, atoms of Mo or W have moments, and their polyhedra share edges or faces. Not all such neighbours really bond. But if these do, their moments, their couplings and the gap may be false, and a form with shorter bonds may be more stable. An oxide may also seem much more stable than it is: of 36 with such moments, the U lowered the energy above the hull in 28, and by over 100 meV per atom in 11."], "on_the_method": {"known_error": "None applies, since it gives no value."}}, "run_times": {"this_property": ["The learned potential PET-OMat, first guess at the structure, which DFT may not use (38 atoms): 12 s on 4 vCPUs (AMD EPYC).", "The learned potential PET-OMat, screening and relaxations of candidate slabs, 7 runs: from 9 s (at most 96 atoms) to 11 min (at most 200 atoms, 9 faces) on 16 vCPUs (AMD EPYC), summing to 27 min.", "r²SCAN+U single point, with its SCF unconverged, 2 runs (6 k-points, spin-polarised, cell with vacuum): 32 min (114 atoms) and 68 min (152 atoms) on 32 vCPUs (AMD EPYC).", "r²SCAN+U single point, 5 runs (6 k-points, spin-polarised, cell with vacuum): from 26 min (114 atoms) to 2.1 h (152 atoms) on 32 vCPUs, summing to 5.0 h.", "r²SCAN+U single point (76 atoms, 9 k-points, spin-polarised, cell with vacuum): 15 min on 16 vCPUs (AMD EPYC).", "r²SCAN+U single point, 17 runs (spin-polarised): from 29 s (38 atoms, 24 k-points) to 5.4 min (38 atoms, 336 k-points) on 16 vCPUs (AMD EPYC), summing to 38 min.", "r²SCAN+U single point, 6 runs (spin-polarised): from 3.6 min (38 atoms, 448 k-points) to 91 min (190 atoms, 32 k-points, cell with vacuum) on 32 vCPUs, summing to 4.1 h.", "r²SCAN+U relaxation in a fixed cell, 5 runs (spin-polarised): from 1.7 min (38 atoms, 24 k-points, 8 steps) to 10 min (114 atoms, 6 k-points, cell with vacuum, 10 steps) on 16 vCPUs (AMD EPYC), summing to 34 min.", "r²SCAN+U single point with band energies, 3 runs (spin-polarised): from 22 s (38 atoms, 18 k-points, bands at 1 k-point) to 8.7 min (114 atoms, 6 k-points, bands at 17 k-points, cell with vacuum) on 16 vCPUs (AMD EPYC), summing to 17 min.", "HSE06 single point with band energies (38 atoms, 18 k-points, bands at 3 k-points, spin-polarised): 2.3 min on 32 vCPUs (AMD EPYC).", "PBEsol+U single point, 2 runs (38 atoms, 4 k-points, spin-polarised): 17 s each on 4 vCPUs (AMD EPYC).", "PBEsol+U search for the lowest filling of the orbitals (38 atoms, 4 k-points, spin-polarised, light settings): 2.9 min on 4 vCPUs (AMD EPYC).", "HSE06 single point with band energies (38 atoms, 18 k-points, bands at 3 k-points, spin-polarised): 15 min on 32 vCPUs (AMD EPYC).", "HSE06 single point, 2 runs (76 atoms, 2 k-points, spin-polarised, cell with vacuum): 45 min each on 32 vCPUs.", "r²SCAN+U single point, out of memory, 2 runs (152 atoms, spin-polarised, cell with vacuum): 29 s (6 k-points) and 99 s (28 k-points) on 32 vCPUs.", "Together these used 436 vCPU-hours.", "These runs were for 8 cuts of its faces together."]}}